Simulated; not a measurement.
{"formula": "CaPdTe", "space_group": "P6_3/mmc", "property": "Seebeck coefficient against doping and temperature", "of": {"carriers": "holes"}, "method": {"name": "Boltzmann equation at a constant relaxation time, on r²SCAN's bands with spin–orbit coupling", "program": "The DFT code and BoltzTraP2 26.3.1", "known_error": "In our tests on six undoped semimetals at 300 K, it had the wrong sign in four, and missed the measured coefficients by 9 to 177 μV/K. In later tests with the DFT code on ScAs and WSi₂, whose bands overlap by over 1 eV, it had the right signs, and missed their small coefficients by up to 7 μV/K. In our tests on 18 doped crystals with gaps under 1 eV in r²SCAN, it missed 76 measured coefficients by 24 μV/K in the median, and nine in ten by under 100."}, "notes": ["BoltzTraP2 interpolated the bands from 102 k-points that symmetry leaves distinct, and misses further points near the edges by about 3 meV.", "Each mass is that of one parabolic band with as many holes and the same conductivity or Seebeck coefficient. Those are of the holes alone, and count the undoped crystal's own among them.", "The values without an axis are for grains of all orientations side by side.", "While one sign of carrier conducts, the coefficient depends on how the relaxation time changes with energy, and not on its length. The second set of values has scattering in proportion to the density of states, which in doped crystals missed measurements by more, nearly always falling short, and sometimes had the wrong sign.", "Doping only moves the Fermi level in the static crystal's bands, which is crude at 10²¹ per cm³. Phonon drag and polarons are left out, and whether the crystal can be so doped or so heated isn't calculated."], "caution": "Some of these results are doubtful; see the notes after them.", "values": {"net_doping_per_cm3": [1e+18, 1e+19, 1e+20, 1e+21], "seebeck_coefficient_microvolt_per_K": {"300 K": [61, 144, 51, null], "600 K": [42, 125, 98, null], "900 K": [54, 80, 128, null]}, "seebeck_coefficient_with_scattering_by_density_of_states_microvolt_per_K": {"300 K": [-30, 38, 20, null], "600 K": [0, 24, 42, null], "900 K": [43, 48, 55, null]}, "seebeck_coefficient_by_axis_microvolt_per_K": {"a": {"300 K": [58, 144, 51, null], "600 K": [51, 129, 98, null], "900 K": [72, 95, 129, null]}, "c": {"300 K": [95, 146, 52, null], "600 K": [-70, 72, 99, null], "900 K": [-127, -80, 105, null]}}, "conductivity_over_relaxation_time_1e18_per_ohm_m_s": {"300 K": [0.45, 1.5, 12, null], "600 K": [1.7, 2.2, 12, null], "900 K": [4.7, 5.0, 12, null]}, "conductivity_over_relaxation_time_by_axis_1e18_per_ohm_m_s": {"a": {"300 K": [0.63, 2.1, 17, null], "600 K": [2.4, 3.1, 17, null], "900 K": [6.4, 6.8, 17, null]}, "c": {"300 K": [0.082, 0.28, 2.5, null], "600 K": [0.38, 0.45, 2.4, null], "900 K": [1.3, 1.3, 2.4, null]}}, "undoped_seebeck_coefficient_microvolt_per_K": {"300 K": -34, "600 K": 29, "900 K": 51}, "undoped_seebeck_coefficient_with_scattering_by_density_of_states_microvolt_per_K": {"300 K": -45, "600 K": -3, "900 K": 42}, "undoped_seebeck_coefficient_by_axis_microvolt_per_K": {"a": {"300 K": -37, "600 K": 38, "900 K": 70}, "c": {"300 K": 16, "600 K": -91, "900 K": -132}}, "undoped_conductivity_over_relaxation_time_1e18_per_ohm_m_s": {"300 K": 0.44, "600 K": 1.7, "900 K": 4.6}, "undoped_conductivity_over_relaxation_time_by_axis_1e18_per_ohm_m_s": {"a": {"300 K": 0.63, "600 K": 2.4, "900 K": 6.3}, "c": {"300 K": 0.074, "600 K": 0.38, "900 K": 1.3}}, "undoped_carriers_of_each_sign_per_cm3": {"300 K": 8.8e+17, "600 K": 7.3e+18, "900 K": 2.7e+19}, "fermi_level_below_the_valence_band_top_eV": {"300 K": [-0.01, 0.06, 0.24, null], "600 K": [0.0, 0.04, 0.22, null], "900 K": [0.05, 0.06, 0.2, null]}, "conductivity_mass_in_electron_masses": {"300 K": [0.16, 0.19, 0.23, null], "600 K": [0.2, 0.21, 0.24, null], "900 K": [0.23, 0.23, 0.25, null]}, "seebeck_mass_in_electron_masses": {"300 K": [0.24, 0.29, 0.37, null], "600 K": [0.32, 0.33, 0.38, null], "900 K": [0.37, 0.37, 0.4, null]}, "highest_power_factor_over_relaxation_time_1e10_W_per_m_K2_s": {"300 K": 3.6, "600 K": 12, "900 K": 22}, "doping_at_that_power_factor_per_cm3": {"300 K": 4e+19, "600 K": 1e+20, "900 K": 2e+20}, "seebeck_coefficient_at_that_power_factor_microvolt_per_K": {"300 K": 84, "600 K": 100, "900 K": 96}, "with_a_coefficient_of_at_least_100_microvolt_per_K": {"highest_power_factor_over_relaxation_time_1e10_W_per_m_K2_s": {"300 K": 3.6, "900 K": 22}, "doping_at_that_power_factor_per_cm3": {"300 K": 3e+19, "900 K": 2e+20}, "seebeck_coefficient_at_that_power_factor_microvolt_per_K": {"300 K": 100, "900 K": 100}}, "gap_of_these_bands_eV": 0.02}, "structure": {"cell": {"a": 4.58, "c": 7.959}, "sites": [["Ca", "2a", 0, 0, 0], ["Pd", "2c", "1/3", "2/3", 0.25], ["Te", "2d", "1/3", "2/3", 0.75]], "relaxed_in": "r²SCAN", "starting_structure": "a calculated one, made by putting other elements into a structure from the Materials Project or the Crystallography Open Database and relaxing it with the learned potential PET-OMat"}, "ground_state": {"method": "r²SCAN", "program": "dft", "energy_above_hull_meV_per_atom": 79, "magnetic_order": "none"}, "notes_on_the_results": {"notes": ["The undoped crystal's own electrons and holes change the coefficient by 10 μV/K or more up to 10¹⁸ per cm³ at 300 K, up to 10¹⁹ at 600 K and up to 10²⁰ at 900 K, and the second set's often at heavier doping and lower temperature too. Those values hang on the gap, and on giving electrons and holes the same relaxation time. r²SCAN usually makes a gap too narrow. HSE06 gives these bands a gap of 0.14 eV.", "The bands have a gap of 0.02 eV, against a gap or overlap of under 0.05 eV without spin–orbit coupling. A narrow gap or an overlap can change much with the method, and these results with it.", "Within 0.3 eV of their top, the valence bands have maxima at a point near k = (0, 0, 0.15) (2 valleys). Here k is in the reciprocal axes of the conventional cell. Valleys with a barrier of under 15 meV between them count as one.", "If the real crystal has a gap, even HSE06 may leave it too narrow or closed, since the structure was relaxed without one, which can move the bonds that set it.", "The undoped values hang on the gap, and the coefficient above all on the assumption that electrons and holes have the same relaxation time. At 600 K the two sets disagree even in its sign, so the bands alone don't settle it.", "A null Seebeck coefficient at one doping is where the Fermi level would lie over 0.5 eV beyond the gap, which wasn't calculated.", "The highest power factor is sought among the dopings of 10¹⁷ to 10²¹ per cm³ that give the coefficient the carriers' own sign, and leave the Fermi level within 0.5 eV of the gap. At 300 and 900 K its coefficient is under 100 μV/K in size, so the carriers' own conduction of heat would leave a poor thermoelectric.", "The remaining notes are on the crystal's structure and ground state.", "The ground state's bands, in r²SCAN, touch or overlap only slightly, and that functional can close a real gap."]}, "run_times": {"this_property": ["r²SCAN+SOC single point with band energies, 4 runs (6 atoms, 486 k-points): from 6 s (bands at 15 k-points) to 11 s (bands at 73 k-points) on 16 vCPUs (AMD EPYC), summing to 34 s.", "BoltzTraP2, band interpolation and Boltzmann transport (6 atoms, 6 bands, 102 irreducible k-points): 20 s on 4 vCPUs (AMD EPYC).", "BoltzTraP2, band interpolation and search for valleys (6 atoms, 6 bands, 102 irreducible k-points): 16 s on 4 vCPUs (AMD EPYC).", "Together these used 11 vCPU-minutes."]}}